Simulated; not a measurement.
{"formula": "PdAg5Au2", "space_group": "Cm", "property": "plasma frequency and Fermi velocity", "method": {"name": "r²SCAN", "program": "The DFT code and BoltzTraP2 26.3.1", "known_error": "In our tests on 28 metals, its plasma frequencies missed the measured ones by 13% in the median and were mostly too high, most of all in the magnets Fe and FeSn, at 1.7 and 2.6 times the measured."}, "notes": ["BoltzTraP2 interpolated the bands from 1131 irreducible k-points. The sums over the Fermi surface are at 300 K, without spin–orbit coupling. The plasma frequency is Drude's, unscreened. All electrons are taken to have one mean free path λ, which isn't calculated. Correlations that make electrons heavier are left out.", "The remaining notes are on the crystal's structure and ground state.", "The crystal lies 11 meV per atom above another structure of this formula, one from Alexandria in space group Pbam."], "values": {"plasma_frequency_eV": 6.65, "rms_fermi_velocity_1e5_m_per_s": 11.0, "resistivity_times_mean_free_path_1e-16_ohm_m2": 12.7, "lowest_plasma_frequency_eV": 6.45, "highest_plasma_frequency_eV": 6.97, "resistivity_times_mean_free_path_along_best_axis_1e-16_ohm_m2": 11.7, "resistivity_times_mean_free_path_along_worst_axis_1e-16_ohm_m2": 13.3}, "structure": {"cell": {"a": 9.528, "b": 5.748, "c": 4.973, "beta": 90.04}, "sites": [["Pd", "2a", 0, 0, 0], ["Ag", "2a", 0.2499, 0, 0.6695], ["Ag", "4b", 0.0015, 0.2475, 0.4991], ["Ag", "4b", 0.2509, 0.2488, 0.1663], ["Au", "2a", 0.5012, 0, 0.9993], ["Au", "2a", 0.7531, 0, 0.6679]], "relaxed_in": "r²SCAN", "starting_structure": "a calculated one from the Alexandria database"}, "ground_state": {"method": "r²SCAN", "program": "dft", "energy_above_hull_meV_per_atom": 11, "magnetic_order": "none"}, "notes_on_the_results": {"notes": ["The plasma frequency is 6.97 eV at 8° from c, 6.53 at 8° from the normal to the bc plane and 6.45 along b, with a root mean square of 6.65. On their own k-mesh, these sums have 0.24 states per eV and atom at the Fermi level.", "The resistivity times λ is 11.7 × 10⁻¹⁶ Ω m² at 6° from c, 13.1 at 6° from the normal to the bc plane and 13.3 along b, with a harmonic mean of 12.7."]}, "run_times": {"this_property": ["r²SCAN single point with band energies, 6 runs (8 atoms, 320 k-points): from 17 s (bands at 162 k-points) to 36 s (bands at 566 k-points) on 16 vCPUs, summing to 2.6 min.", "BoltzTraP2, band interpolation and Boltzmann transport, 3 runs (8 atoms, 5 bands): from 8 s (162 irreducible k-points) to 14 s (1,131 irreducible k-points) on 4 vCPUs (AMD EPYC), summing to 32 s.", "Together these used 43 vCPU-minutes."]}}